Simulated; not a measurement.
{"formula": "C6H8Li2O4", "space_group": "P-1", "property": "refractive index and optical absorption", "method": {"name": "r²SCAN+rVV10 by independent particles, moved to HSE06's gap, without excitons, local fields, phonons or spin–orbit coupling", "program": "dft", "known_error": "In our tests on 54 crystals with direct gaps over 1.2 eV, it missed the refractive index measured below the gap by 3% on average, while Abbe numbers were about a quarter too high, and absorption near the edge was often only half the measured."}, "notes": ["Local fields would lower the index and the absorption most for light polarised perpendicular to its layers. In our tests on four layered semiconductors, that index less the one within the layers was 0.2 to 0.6 too high, so a large birefringence may be half the real one, and a small one many times too small or of the wrong sign.", "The onsets share the error of HSE06's gap. In our tests on 19 crystals other than halides to which it gave over 6 eV, HSE06 missed the measured gap, mostly an edge of absorption, by 0.65 eV on average, and was usually too narrow.", "Coordinates of k are in the reciprocal axes of the conventional cell.", "The remaining notes are on the crystal's structure and ground state.", "The gap in r²SCAN+rVV10 is typically 20 to 30% too narrow, by our tests."], "values": {"refractive_index_at_long_wavelengths": 1.57, "electronic_permittivity": 2.48, "refractive_index_at_589_nm": 1.59, "refractive_index_at_589_nm_by_polarisation": {"at 25° from a": 1.55, "at 39° from c": 1.58, "along b": 1.63}, "birefringence_at_long_wavelengths": 0.069, "birefringence_at_589_nm": 0.073, "abbe_number": 62, "onset_of_direct_absorption_at_1_per_μm_eV": 6.72, "onset_above_band_gap_eV": 0.02, "onset_of_direct_absorption_at_10_per_μm_eV": 7.26, "direct_absorption_at_589_nm_per_μm": 0, "efficiency_of_an_ideal_solar_cell_0.5_μm_thick_by_direct_absorption_percent": 0.0}, "structure": {"cell": {"a": 6.157, "b": 9.837, "c": 12.011, "alpha": 102.95, "beta": 101.68, "gamma": 89.8}, "sites": [["Li", "2i", 0.0984, 0.392, 0.4421], ["Li", "2i", 0.1134, 0.1966, 0.5984], ["Li", "2i", 0.3837, 0.6436, 0.4007], ["Li", "2i", 0.3992, 0.9246, 0.5577], ["H", "2i", -0.006, 0.2917, 0.9017], ["H", "2i", 0.071, 0.9184, 0.8236], ["H", "2i", 0.0391, 0.6321, 0.8062], ["H", "2i", 0.1074, 0.1474, 0.9553], ["H", "2i", 0.1452, 0.5161, 0.8951], ["H", "2i", 0.197, 0.1357, 0.2592], ["H", "2i", 0.1914, 0.192, 0.8345], ["H", "2i", 0.2772, 0.9577, 0.0659], ["H", "2i", 0.2449, 0.6924, 0.9349], ["H", "2i", 0.2921, 0.5083, 0.1801], ["H", "2i", 0.2902, 0.7584, 0.7337], ["H", "2i", 0.391, 0.8114, 0.1165], ["H", "2i", 0.3642, 0.3999, 0.0552], ["H", "2i", 0.4701, 0.9812, 0.2014], ["H", "2i", 0.4408, 0.2388, 0.1808], ["H", "2i", 0.4707, 0.5747, 0.105], ["C", "2i", 0.0271, 0.9151, 0.6423], ["C", "2i", 0.0608, 0.0597, 0.2456], ["C", "2i", 0.0509, 0.1863, 0.8762], ["C", "2i", 0.1373, 0.9097, 0.2054], ["C", "2i", 0.1887, 0.6041, 0.8611], ["C", "2i", 0.2259, 0.8565, 0.3159], ["C", "2i", 0.2765, 0.4536, 0.6828], ["C", "2i", 0.3311, 0.9157, 0.1436], ["C", "2i", 0.3728, 0.5668, 0.7917], ["C", "2i", 0.426, 0.4824, 0.133], ["C", "2i", 0.4343, 0.6959, 0.7498], ["C", "2i", 0.4743, 0.338, 0.3611], ["O", "2i", 0.0259, 0.1988, 0.4311], ["O", "2i", 0.1268, 0.4876, 0.6065], ["O", "2i", 0.1478, 0.7429, 0.3266], ["O", "2i", 0.1522, 0.0088, 0.6278], ["O", "2i", 0.3485, 0.4396, 0.3764], ["O", "2i", 0.3523, 0.3331, 0.6714], ["O", "2i", 0.3708, 0.9328, 0.394], ["O", "2i", 0.4737, 0.7376, 0.5666]], "relaxed_in": "r²SCAN+rVV10", "starting_structure": "a measured one from the Crystallography Open Database"}, "ground_state": {"method": "r²SCAN+rVV10", "program": "dft", "energy_above_hull_meV_per_atom": 77, "magnetic_order": "none"}, "notes_on_the_results": {"notes": ["Every transition is moved up by 1.26 eV, which makes the least direct gap 6.70 eV, as in HSE06. That is also its band gap.", "The transition across r²SCAN+rVV10's least direct gap, at the zone-boundary point k = (0, 0, 0.5), is weak: its Kane energy 2|p|²/m is 0.10 eV, as a mean over polarisations. The first transition at that point whose mean Kane energy is 1 eV or more lies 1.44 eV higher.", "Some polarisation reaches 1 per μm at 6.70 eV, and at 6.93 eV all of them do, a spread of 0.22 eV. The first polarisation lies nearly perpendicular to the ab plane and the last at 39° from b, 77° apart.", "Up to 14 eV, the mean ε₂, smoothed by 0.1 eV, has peaks of 2.6 at 8.3 eV and 2.2 at 10.7 eV."]}, "run_times": {"this_property": ["HSE06 single point with band energies (80 atoms, 12 k-points, bands at 6 k-points): 29 s on 32 vCPUs (AMD EPYC).", "r²SCAN+rVV10 single point with independent-particle optics (80 atoms, 30 k-points, 302 bands, k·p interpolation between the k-points): 64 s on 16 vCPUs (AMD EPYC).", "r²SCAN+rVV10 single point with independent-particle optics (80 atoms, 30 k-points, 1 k-point for the optics, 124 empty bands): 57 s on 16 vCPUs (AMD EPYC).", "Together these used 48 vCPU-minutes."]}}